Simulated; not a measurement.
{"formula": "Li10N3Br", "space_group": "P-6m2", "property": "infrared spectrum", "method": {"name": "r²SCAN, from the harmonic vibrations at Γ and the Born charges", "program": "dft", "known_error": "In our tests of r²SCAN on 200 measured infrared and Raman lines of 41 crystals, half of the frequencies were within 1.6% and nine in ten within 7%, soft ones worst, but no intensity was compared with a measurement."}, "notes": ["Only a few kinds of bond are examined in naming a mode's motion, so it may also stretch others.", "The lines are at their harmonic, transverse frequencies, and a negative one is imaginary. Stability away from Γ wasn't calculated. Intensities are areas, averaged over directions and for a mole of the formula as it's written. A relative one has the largest as 100, and is null where symmetry forbids the line. Brackets give the direction of the field that is absorbed. Only the main shares of the kinetic energy are given.", "The remaining notes are on the crystal's structure and ground state.", "The gap in r²SCAN is typically 20 to 30% too narrow, by our tests."], "caution": "Some of these results are doubtful; see the notes after them.", "values": {"infrared_active_lines": 14, "strongest_line_cm-1": 460, "its_intensity_km_per_mol": 2093, "total_intensity_km_per_mol": 6939, "highest_polar_longitudinal_frequency_cm-1": 749, "lines": [{"frequency_cm-1": -18, "symmetry": "A2″ (∥ c)", "relative_intensity": 4, "raman_active": false, "kinetic_energy": "Br 58%, Li 29%"}, {"frequency_cm-1": 66, "symmetry": "E′ (⊥ c)", "relative_intensity": 9, "raman_active": true, "kinetic_energy": "Br 58%, Li 30%"}, {"frequency_cm-1": 122, "symmetry": "E″", "relative_intensity": null, "raman_active": true, "kinetic_energy": "Li 72%, N 28%"}, {"frequency_cm-1": 160, "symmetry": "A2″ (∥ c)", "relative_intensity": 2, "raman_active": false, "kinetic_energy": "Li 99%"}, {"frequency_cm-1": 183, "symmetry": "A2′", "relative_intensity": null, "raman_active": false, "kinetic_energy": "Li 70%, N 30%"}, {"frequency_cm-1": 230, "symmetry": "E′ (⊥ c)", "relative_intensity": 1, "raman_active": true, "kinetic_energy": "Li 96%"}, {"frequency_cm-1": 258, "symmetry": "E″", "relative_intensity": null, "raman_active": true, "kinetic_energy": "Li 100%"}, {"frequency_cm-1": 273, "symmetry": "E′ (⊥ c)", "relative_intensity": 0, "raman_active": true, "kinetic_energy": "Li 84%, N 16%"}, {"frequency_cm-1": 310, "symmetry": "E′ (⊥ c)", "relative_intensity": 2, "raman_active": true, "kinetic_energy": "Li 98%"}, {"frequency_cm-1": 312, "symmetry": "A1′", "relative_intensity": null, "raman_active": true, "kinetic_energy": "Li 90%"}, {"frequency_cm-1": 314, "symmetry": "E″", "relative_intensity": null, "raman_active": true, "kinetic_energy": "Li 56%, N 44%"}, {"frequency_cm-1": 315, "symmetry": "A2″ (∥ c)", "relative_intensity": 2, "raman_active": false, "kinetic_energy": "Li 99%"}, {"frequency_cm-1": 358, "symmetry": "A2′", "relative_intensity": null, "raman_active": false, "kinetic_energy": "Li 53%, N 47%", "motion": "stretches Li–N"}, {"frequency_cm-1": 399, "symmetry": "A1′", "relative_intensity": null, "raman_active": true, "kinetic_energy": "Li 89%"}, {"frequency_cm-1": 405, "symmetry": "E′ (⊥ c)", "relative_intensity": 85, "raman_active": true, "kinetic_energy": "Li 61%, N 39%"}, {"frequency_cm-1": 415, "symmetry": "A2′", "relative_intensity": null, "raman_active": false, "kinetic_energy": "Li 90%"}, {"frequency_cm-1": 452, "symmetry": "A2″ (∥ c)", "relative_intensity": 32, "raman_active": false, "kinetic_energy": "Li 66%, N 34%"}, {"frequency_cm-1": 460, "symmetry": "E′ (⊥ c)", "relative_intensity": 100, "raman_active": true, "kinetic_energy": "Li 56%, N 44%", "motion": "stretches Li–N"}, {"frequency_cm-1": 506, "symmetry": "E′ (⊥ c)", "relative_intensity": 1, "raman_active": true, "kinetic_energy": "Li 52%, N 48%"}, {"frequency_cm-1": 549, "symmetry": "A1′", "relative_intensity": null, "raman_active": true, "kinetic_energy": "N 79%, Li 21%"}, {"frequency_cm-1": 567, "symmetry": "A1′", "relative_intensity": null, "raman_active": true, "kinetic_energy": "Li 100%"}, {"frequency_cm-1": 600, "symmetry": "A2′", "relative_intensity": null, "raman_active": false, "kinetic_energy": "Li 87%", "motion": "stretches Li–N"}, {"frequency_cm-1": 637, "symmetry": "E′ (⊥ c)", "relative_intensity": 41, "raman_active": true, "kinetic_energy": "Li 86%", "motion": "stretches Li–N"}, {"frequency_cm-1": 649, "symmetry": "E′ (⊥ c)", "relative_intensity": 0, "raman_active": true, "kinetic_energy": "Li 99%", "motion": "stretches Li–N"}, {"frequency_cm-1": 692, "symmetry": "E″", "relative_intensity": null, "raman_active": true, "kinetic_energy": "Li 72%, N 28%", "motion": "stretches Li–N"}, {"frequency_cm-1": 696, "symmetry": "A2″ (∥ c)", "relative_intensity": 50, "raman_active": false, "kinetic_energy": "Li 72%, N 28%", "motion": "stretches Li–N"}]}, "structure": {"cell": {"a": 7.363, "c": 3.846}, "sites": [["Li", "1a", 0, 0, 0], ["Li", "3j", 0.1653, 0.8347, 0], ["Li", "3j", 0.5547, 0.4453, 0], ["Li", "3k", 0.8415, 0.1585, 0.5], ["N", "3j", 0.8419, 0.1581, 0], ["Br", "1d", "1/3", "2/3", 0.5]], "relaxed_in": "r²SCAN", "starting_structure": "a calculated one from the Materials Project"}, "ground_state": {"method": "r²SCAN", "program": "dft", "energy_above_hull_meV_per_atom": 0, "magnetic_order": "none"}, "notes_on_the_results": {"notes": ["By symmetry, the optical modes are 4A1′ + 4E″, seen in Raman spectra alone; 5A2″, seen in infrared spectra alone; 9E′, seen in both Raman and infrared spectra; and 4A2′, seen in neither.", "The second strongest line, at 405 cm⁻¹, is 85% as strong as the strongest, so a small error could make them change places.", "The Born charges, as means over directions and each element's atoms, are 0.87 for Li, −2.37 for N and −1.63 for Br. A line's dipole needn't follow from the mean Born charges, since their principal values run from 0.38 to 1.03 for Li.", "The lowest vibration at Γ, at 18i cm⁻¹, is too near zero to tell whether the crystal would distort."]}, "run_times": {"this_property": ["r²SCAN DFPT Γ-point phonons, permittivity and Born charges with their ground state (14 atoms, 112 k-points, further k-points of its own for the field's response): 23 s on 16 vCPUs (AMD EPYC)."]}}